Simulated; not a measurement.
{"formula": "Ca6Au3N", "space_group": "P2_1/c", "property": "relaxed structure and formation energy", "method": {"name": "r²SCAN", "program": "dft", "known_error": "On alloys and other crystals with few anions or none in our tests, it missed measured formation enthalpies by 0.05 eV per atom and volumes by 1.5% on average. Its competing phases and elements may have used any of our builds. Put on one zero, their energies agreed within 0.13 meV per atom in nine of ten, but about one magnetic run in fifty ended in another state."}, "notes": ["A learned potential took the relaxation's first steps, and DFT finished it. No distortion of lower symmetry was looked for, except any that an order of spins or orbitals brings, so the crystal may be unstable against one.", "The values with spin–orbit coupling rest on a further run, with no atom moved. All the others leave it out.", "The hull is built from a list of measured and predicted phases of these elements, in the same method. Most of those were relaxed by a learned potential and then loosely by DFT, which in a few left the potential's cell as it was.", "In our tests the cohesive energies of 22 transition metals missed by 0.4 eV per atom on average, and a compound carries its elements' errors in proportion.", "The states at the Fermi level are averaged over about 0.1 eV.", "A label such as Ca1 counts that element's sites, in the structure's order.", "The formation energy is relative to fcc Ca, fcc Au and N₂ molecules.", "Our list of phases has no other structure of this formula, so none was compared."], "structure": {"cell": {"a": 6.882, "b": 7.539, "c": 11.838, "beta": 122.61}, "sites": [["Ca", "4e", 0.1538, 0.1642, 0.4472], ["Ca", "4e", 0.2854, 0.7131, 0.438], ["Ca", "4e", 0.3992, 0.0381, 0.2723], ["Au", "2a", 0, 0, 0], ["Au", "4e", 0.2023, 0.095, 0.7431], ["N", "2d", 0.5, 0, 0.5]], "relaxed_in": "r²SCAN", "before_relaxation": {"source": "a calculated one from the Alexandria database", "space_group": "P2_1/c", "cell": {"a": 6.933, "b": 7.629, "c": 11.883, "beta": 122.47}, "sites": [["Ca", "4e", 0.153, 0.1628, 0.4473], ["Ca", "4e", 0.2877, 0.7132, 0.4385], ["Ca", "4e", 0.4004, 0.0373, 0.2725], ["Au", "2a", 0, 0, 0], ["Au", "4e", 0.2013, 0.097, 0.7436], ["N", "2d", 0.5, 0, 0.5]]}}, "values": {"formation_energy_eV_per_atom": -0.765, "energy_above_hull_meV_per_atom": 49, "cohesive_energy_eV_per_atom": 3.52, "band_gap_eV": 0.0, "states_at_fermi_level_per_eV_per_atom": 0.38, "unenhanced_sommerfeld_coefficient_mJ_per_K2_per_mol_of_atoms": 0.9, "density_g_per_cm3": 5.43, "volume_Å3_per_atom": 25.87, "magnetic_order": "none", "formation_energy_with_spin_orbit_eV_per_atom": -0.771, "band_gap_with_spin_orbit_eV": 0.0, "states_at_fermi_level_with_spin_orbit_per_eV_per_atom": 0.37, "dimensions_of_bonding": 3, "is_polar": false, "nearest_neighbours_Å": {"Ca–N": 2.41, "Ca–Au": 2.91}, "neighbours": {"Ca1": "1 N at 2.45 Å and 4 Au at 2.94 to 3.38 Å", "Ca2": "1 N at 2.50 Å, 4 Au (3 at 2.92 to 3.19 and 1 at 3.62 Å) and 4 Ca (2 at 3.46, 1 at 3.48 and 1 at 3.54 Å)", "Ca3": "1 N at 2.41 Å and 3 Au (1 at 2.91 and 2 at 3.02 Å)", "Au1": "6 Ca (2 at 2.91, 2 at 2.92 and 2 at 2.94 Å) [octahedron, angles 85 to 95°]", "Au2": "8 Ca at 2.99 to 3.62 Å", "N": "6 Ca (2 at 2.41, 2 at 2.45 and 2 at 2.50 Å) [NCa₆ octahedron]"}, "shortest_distances_of_other_pairs_Å": {"Ca–Ca": 3.44, "Au–Au": 3.9}, "lowest_mixture_of_other_formulas": [{"formula": "Ca5Au4", "space_group": "P2_1/c", "share_of_atoms": 0.45, "formation_energy_eV_per_atom": -0.795, "structure_is_from": "the Materials Project"}, {"formula": "Ca2N", "space_group": "R-3m", "share_of_atoms": 0.3, "formation_energy_eV_per_atom": -0.897, "structure_is_from": "the Materials Project"}, {"formula": "Ca3Au2", "space_group": "R-3", "share_of_atoms": 0.25, "formation_energy_eV_per_atom": -0.747, "structure_is_by_analogy": true}], "energy_above_that_mixture_meV_per_atom": 49}, "notes_on_the_results": {"notes": ["No lower state came from starting with parallel spins."]}, "run_times": {"relaxation_and_ground_state": ["The learned potential PET-MAD, first guess at the structure, which DFT may not use (20 atoms): 13 s on 4 vCPUs (AMD EPYC).", "r²SCAN single point (20 atoms, 24 k-points, spin-polarised): 3.2 min on 4 vCPUs (Intel Xeon).", "r²SCAN single point, 4 runs (20 atoms): from 8 s (72 k-points, light settings) to 22 s (72 k-points, spin-polarised, light settings) on 16 vCPUs (AMD EPYC), summing to 65 s.", "r²SCAN relaxation (20 atoms, 80 k-points, 5 steps): 30 s on 16 vCPUs (AMD EPYC).", "r²SCAN single point with band energies (20 atoms, 96 k-points, bands at 162 k-points): 28 s on 16 vCPUs (AMD EPYC).", "r²SCAN single point with density of states (20 atoms, 36 k-points, 288-point k-mesh for the density of states): 20 s on 16 vCPUs (AMD EPYC).", "r²SCAN+SOC single point with density of states (20 atoms, 36 k-points, 288-point k-mesh for the density of states): 83 s on 16 vCPUs (AMD EPYC).", "Together these used 74 vCPU-minutes."]}}